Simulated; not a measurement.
{"formula": "BiIn2GaS6", "space_group": "C2/c", "property": "refractive index and optical absorption", "method": {"name": "r²SCAN with spin–orbit coupling, by independent particles, with the shift that would give HSE06's gap without the coupling, and without excitons, local fields or phonons", "program": "dft", "known_error": "In our tests it missed 15 measured gaps of compounds of Tl, Pb or Bi by 0.4 eV on average, mostly too low, and eight refractive indices were 4% too high."}, "notes": ["Each transition is smeared by 0.1 eV, which limits how well an onset is placed.", "The remaining notes are on the crystal's structure and ground state.", "Without spin–orbit coupling, the gap in r²SCAN+rVV10 of a compound of Pb, Bi or Po can be far wider than the real one, as it is in PbTe and Bi₂Te₃.", "With spin–orbit coupling a gap in r²SCAN+rVV10 is usually too narrow, so it needn't be nearer the real one than the gap without."], "caution": "Some of these results are doubtful; see the notes after them.", "structure": {"cell": {"a": 12, "b": 13.015, "c": 6.919, "beta": 112.36}, "sites": [["Bi", "4e", 0, 0.0993, 0.25], ["In", "8f", 0.1201, 0.4141, 0.1547], ["Ga", "4e", 0, 0.8226, 0.25], ["S", "8f", 0.1197, 0.4108, 0.5166], ["S", "8f", 0.1295, 0.2307, 0.0681], ["S", "8f", 0.1307, 0.0661, 0.6771]], "relaxed_in": "r²SCAN+rVV10", "starting_structure": "a calculated one from the Alexandria database"}, "values": {"refractive_index_at_long_wavelengths": 2.7, "electronic_permittivity": 7.28, "refractive_index_at_589_nm": 3.25, "refractive_index_at_589_nm_by_polarisation": {"at 49° from a": 3.06, "along b": 3.21, "at 26° from c": 3.48}, "birefringence_at_long_wavelengths": 0.135, "birefringence_at_589_nm": 0.417, "abbe_number": null, "onset_of_direct_absorption_at_1_per_μm_eV": 2.08, "onset_above_band_gap_eV": 0.14, "onset_of_direct_absorption_at_10_per_μm_eV": 2.32, "direct_absorption_at_589_nm_per_μm": 1.6, "efficiency_of_an_ideal_solar_cell_0.5_μm_thick_by_direct_absorption_percent": 19.6}, "ground_state": {"method": "r²SCAN+rVV10", "program": "dft", "energy_above_hull_meV_per_atom": 92, "magnetic_order": "none"}, "notes_on_the_results": {"notes": ["Every transition is moved up by 0.45 eV, which without the coupling would make the least direct gap 2.31 eV, as in HSE06. The coupling narrows r²SCAN's least direct gap by 0.27 eV, to 1.59 eV, which the shift makes 2.04 eV. It narrows r²SCAN's band gap by 0.26 eV, and the same change turns the 2.20 eV in HSE06 into 1.94 eV.", "The absorption at 589 nm is rough: near that height above the edge, a sum on this k-mesh without the coupling is up to 20% off the converged absorption. The absorption that is given below without the coupling is the converged one.", "Some polarisation reaches 1 per μm at 2.06 eV, and at 2.15 eV all of them do, a spread of 0.09 eV. The first polarisation lies at 25° from a and the last at 50° from c, 87° apart.", "Up to 9 eV, the mean ε₂, smoothed by 0.1 eV, has peaks of 7.1 at 3.9 eV and 8.2 at 5.2 eV.", "Light of 589 nm lies above the direct gap, so the index there is the real part of a complex one, which we haven't tested and which can change fast with the wavelength. The mean index rises by 0.0900 from 656 to 486 nm, for an Abbe number of 25.1, which doesn't count, since the crystal absorbs at or near those wavelengths.", "Sunlight (AM1.5G) offers 16.0 mA/cm² above the band gap of 1.94 eV, of which a film 500 nm thick on a mirror, with no reflection at its front, absorbs 13.0 by direct transitions. With only the radiative loss of a perfect absorber with that gap, a film's efficiency would be 19.6%.", "Without the coupling, by the same functional and shift, absorption would reach 1 per μm at 2.71 eV, which is 0.51 eV above its band gap of 2.20 eV; the spread between polarisations would be 0.13 eV; the index at 589 nm would be 2.88; a film's efficiency would be 7.9%.", "The remaining notes are on the crystal's structure and ground state.", "The crystal lies 92 meV per atom above another structure of this formula, one from the Materials Project in space group P2_1/m."]}, "run_times": {"this_property": ["r²SCAN single point (20 atoms, 24 k-points): 15 s on 4 vCPUs (AMD EPYC).", "r²SCAN single point (20 atoms, 72 k-points): 12 s on 16 vCPUs (AMD EPYC).", "r²SCAN single point with band energies, 2 runs (20 atoms, 24 k-points): 9 s (bands at 22 k-points) and 19 s (bands at 68 k-points) on 16 vCPUs (AMD EPYC).", "r²SCAN single point with band energies (20 atoms, 24 k-points, bands at 11 k-points): 19 s on 4 vCPUs (AMD EPYC).", "HSE06 single point with band energies (20 atoms, 24 k-points, bands at 6 k-points): 27 s on 32 vCPUs (AMD EPYC).", "r²SCAN+SOC single point with band energies (20 atoms, 24 k-points, with a search for the band edges over many further k-points): 22 s on 16 vCPUs (AMD EPYC).", "r²SCAN+SOC single point with independent-particle optics (20 atoms, 48 k-points, 384-point k-mesh for the optics, 362 bands): 7.5 min on 16 vCPUs (AMD EPYC).", "r²SCAN single point with independent-particle optics (20 atoms, 48 k-points, 384-point k-mesh for the optics, 181 bands): 64 s on 16 vCPUs (AMD EPYC).", "r²SCAN single point with independent-particle optics (20 atoms, 36 k-points, 181 bands, k·p interpolation between the k-points): 1.8 min on 4 vCPUs (AMD EPYC).", "Together these used 2.9 vCPU-hours."]}}